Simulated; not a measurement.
{"formula": "BaDyFe4O7", "space_group": "P1", "property": "lattice thermal conductivity", "of": {"temperature_K": 300}, "method": {"name": "the phonons' Boltzmann equation with three-phonon, four-phonon and isotope scattering but none by spins, and wave-like tunnelling between branches, on forces from r²SCAN+U", "program": "Our DFT code, phono3py 4.13 and FourPhonon 1.3, with our own scripts for the force constants", "known_error": "In our test of r²SCAN near 300 K on 7 crystals with such strongly damped phonons, it was typically a factor of 1.4 from the measured value, and mostly too low. None of those was a metal or a magnet, or held hydrogen."}, "notes": ["The crystal is taken as perfectly ordered, and any mixing of its elements on one kind of site, as in a solid solution, would usually lower the conductivity, and greatly if their masses differ widely.", "The conductivity is a mean over directions, for the perfect lattice as it is at 0 K, whether or not that survives to this temperature.", "The force constants were fitted to the forces in 142 randomly displaced supercells, with Born charges found by perturbation theory in our DFT code with PBEsol+U, on the crystal as relaxed in that, with a U of 3.5 eV on Fe.", "The forces are those of the ferrimagnetic state that was calculated, at 0 K. Heat that the spins carry is left out, and so is their scattering of phonons. That scattering would lower the lattice's part, above all where the spins are disordered. In our test at 300 K, MnF₂, MnO and MnTe, and NiO and Fe₂O₃ with a U, came out at 0.7 to 1.4 times their measured conductivities, but Cr₂O₃ at 3.4 times.", "The strongest bonds set the cubic forces' share, which says little of a loosely held atom.", "The carriers' medians are weighted by the heat that each mode carries, and that of the free path needn't be the product of the other two. These medians follow whichever modes still carry the heat, so more scattering can raise them.", "Branches are counted from the lowest at each wavevector.", "The phonons' mesh has 729 wavevectors, and a listed mode's share of the heat is that of all its equivalent wavevectors together. The modes nearest Γ also stand for the longer waves that the mesh misses, so their shares, and those of the lowest frequencies, depend on the mesh. The four-phonon rates are sampled at random, so the lifetime and share of a mode that is scattered mostly that way can be far off.", "Tunnelling between branches is in the conductivity, and is left out of the shares of the heat and of the medians.", "The 4f levels of Dy, which scatter phonons and hold heat in a real crystal, are left out.", "An element's sites are numbered in the order in which the structure lists them.", "The heat capacity and the diffusivity too are the vibrations' alone.", "Wavevectors q are in the reciprocal axes of the conventional cell.", "Our tests of these vibrations against measurement had no crystal with a partly filled 4f shell in the core.", "The remaining notes are on the crystal's structure and ground state.", "Dy is calculated as trivalent, with its 4f electrons held in the core, so their moment and levels are left out. Its PAW file is pslibrary's, regenerated with an added f projector that was set by agreement with VASP.", "In our tests on oxides, the gap in r²SCAN with a U missed measured ones by 0.5 eV on average, and was about as often too wide as too narrow.", "r²SCAN+U can choose the wrong magnetic order, or give one to a crystal that really has none.", "With a U, an order of the d orbitals can distort a crystal far more than it really does."], "caution": "Some of these results are doubtful; see the notes after them.", "structure": {"cell": {"a": 6.166, "b": 6.319, "c": 6.326, "alpha": 118.41, "beta": 118.28, "gamma": 91.64}, "sites": [["Ba", "1a", 0, 0, 0], ["Dy", "1a", 0.2619, 0.759, 0.4994], ["Fe", "1a", 0.1282, 0.3603, 0.7472], ["Fe", "1a", 0.6144, 0.8694, 0.2494], ["Fe", "1a", 0.6202, 0.3909, 0.7], ["Fe", "1a", 0.6507, 0.3621, 0.2404], ["O", "1a", 0.0023, 0.0027, 0.5671], ["O", "1a", 0.0175, 0.5271, 0.0004], ["O", "1a", 0.0407, 0.4389, 0.4701], ["O", "1a", 0.4431, 0.0303, 0.4478], ["O", "1a", 0.5023, 0.4904, 0.981], ["O", "1a", 0.5359, 0.9899, 0.9817], ["O", "1a", 0.5822, 0.5855, 0.53]], "relaxed_in": "r²SCAN+U (U = 2.5 eV on Fe)", "starting_structure": "a calculated one from the Materials Project"}, "values": {"conductivity_W_per_m_K": 1.2, "conductivity_by_axis_W_per_m_K": {"a": 1.0, "b": 1.4, "c": 1.2}, "principal_conductivities_W_per_m_K": [0.99, 1.2, 1.5], "isotopically_pure_conductivity_W_per_m_K": 1.2, "conductivity_in_100_nm_grains_W_per_m_K": 1.1, "conductivity_by_axis_within_one_100_nm_grain_W_per_m_K": {"a": 0.93, "b": 1.3, "c": 1.1}, "frequency_below_which_heat_is_carried_in_100_nm_grains_cm-1": {"50%": 49, "90%": 232}, "percent_of_heat_by_the_lowest_three_branches_in_100_nm_grains": 64, "lattice_thermal_diffusivity_mm2_per_s": 0.5, "isochoric_heat_capacity_MJ_per_m3_K": 2.47, "heat_carriers": {"median_free_path_nm": 8.4, "median_speed_km_per_s": 2.2, "median_lifetime_ps": 3.5, "percent_of_heat_capacity_that_carries_half_the_heat": 0.64}, "frequency_below_which_heat_is_carried_cm-1": {"50%": 44, "90%": 195}, "percent_of_heat_by_frequency_cm-1": {"0 to 50": 58, "50 to 100": 18, "100 to 150": 11, "150 to 200": 3, "200 to 250": 2, "250 to 300": 1, "300 to 350": 1, "350 to 400": 2, "over 400": 5}, "percent_of_heat_by_branch": {"1": 19, "2": 30, "3": 20, "4": 2, "5": 2, "6": 1, "7 to 39": 25}, "modes_that_carry_the_most_heat": [{"branch": 3, "at": "q = (0, 1/9, 0)", "equivalent_wavevectors": 2, "frequency_cm-1": 40, "speed_km_per_s": 5.6, "lifetime_ps": 7.8, "percent_of_heat": 3.5}, {"branch": 3, "at": "q = (1/9, 0, 0)", "equivalent_wavevectors": 2, "frequency_cm-1": 38, "speed_km_per_s": 5.0, "lifetime_ps": 8.9, "percent_of_heat": 3.2}, {"branch": 3, "at": "q = (0, 0, 1/9)", "equivalent_wavevectors": 2, "frequency_cm-1": 44, "speed_km_per_s": 5.3, "lifetime_ps": 8.1, "percent_of_heat": 3.1}, {"branch": 2, "at": "q = (0, 1/9, 0)", "equivalent_wavevectors": 2, "frequency_cm-1": 19, "speed_km_per_s": 2.5, "lifetime_ps": 29, "percent_of_heat": 2.5}, {"branch": 1, "at": "q = (0, 1/9, −1/9)", "equivalent_wavevectors": 2, "frequency_cm-1": 15, "speed_km_per_s": 2.6, "lifetime_ps": 22, "percent_of_heat": 2.2}, {"branch": 3, "at": "q = (0, 1/9, −1/9)", "equivalent_wavevectors": 2, "frequency_cm-1": 39, "speed_km_per_s": 5.1, "lifetime_ps": 5.9, "percent_of_heat": 2.2}, {"branch": 2, "at": "q = (1/9, −1/9, 0)", "equivalent_wavevectors": 2, "frequency_cm-1": 22, "speed_km_per_s": 2.7, "lifetime_ps": 21, "percent_of_heat": 2.1}, {"branch": 3, "at": "q = (1/9, −1/9, 0)", "equivalent_wavevectors": 2, "frequency_cm-1": 42, "speed_km_per_s": 4.8, "lifetime_ps": 4.9, "percent_of_heat": 1.5}], "heat_capacity_weighted_anharmonic_linewidth_percent_of_frequency": 5.9, "cubic_forces_at_classical_thermal_displacements_percent_of_harmonic": 22, "four_phonon_percent_of_heat_carrying_phonons_scattering": 18, "tunnelling_percent_of_conductivity": 35}, "ground_state": {"method": "r²SCAN+U", "program": "our DFT code", "energy_above_hull_meV_per_atom": 50, "magnetic_order_without_4f_moments": "ferrimagnetic", "kind_of_order_is_decided_in_this_method": false}, "notes_on_the_results": {"notes": ["Those differ slightly, which adds to the error of any difference between the runs, and can by itself fail a check.", "The direction of the lowest principal value lies 12° from a.", "The conductivity would be 17% higher without four-phonon scattering, and 1% lower in the relaxation-time approximation.", "Our own correction for the longest sound waves, which phono3py's mesh samples poorly, gives 10% of the conductivity.", "The grains' walls are taken to scatter every phonon. The conductivity in grains includes 0.44 W/(m K) of tunnelling, which was calculated again with the walls' scattering added to the modes' widths. The values by axis within one grain include tunnelling.", "Tunnelling isn't calculated again for the mean values without four-phonon scattering and with one isotope of each element, but is held at 0.43 W/(m K).", "By the fitted force constants, the lowest optical mode at Γ is 59 cm⁻¹, with 37% of its kinetic energy on O (25% on O2), 32% on Fe and 27% on Ba; and the lowest mode of the waves that double the cell, at q = (0, 0, 1/2), is 35 cm⁻¹, with 57% of its kinetic energy on Ba, 19% on O and 17% on Fe. Under 40 cm⁻¹ the fit can be off by tens of cm⁻¹, and can hide a weak instability. A mode can be low because its atoms are heavy, so these shares needn't show which atom is held most loosely.", "At 300 K its phonons are strongly damped. Heat then also shifts their frequencies, which is left out, and can change the value by a third or more.", "A separate calculation of its harmonic spectrum, by frozen waves, found no imaginary mode at its own wavevectors.", "The remaining notes are on the crystal's structure and ground state.", "The crystal's relaxation began in space group I-4 with 13 atoms in the primitive cell, and didn't keep that symmetry.", "Another structure of this formula, one from the Materials Project in space group P2_1, lies 5 meV per atom below the crystal.", "The lowest calculated mixture of competing phases rests on the fitted energy of Fe, with which that metal's compounds are usually off by 0.1 eV for each of its atoms, and seldom by over 0.3. Alloys and other metal-rich compounds of Fe are left out in r²SCAN+U, and one of them might lower the mixture.", "The magnetic order is undecided, since the lowest states are too close to rank with confidence."]}, "run_times": {"this_property": ["Drawing of randomly displaced supercells: 5 s on 4 vCPUs (Intel Xeon).", "Our DFT code, r²SCAN+U single point, 145 runs (spin-polarised): from 33 s (78 atoms, 6 k-points) to 14 min (78 atoms, 12 k-points) on 16 vCPUs, summing to 8.0 h.", "Our DFT code, r²SCAN+U single point, with its SCF unconverged (130 atoms, 6 k-points, spin-polarised): 27 min on 16 vCPUs (AMD EPYC).", "Our DFT code, r²SCAN+U single point (130 atoms, 6 k-points, spin-polarised): 60 min on 32 vCPUs (Intel Xeon).", "Our DFT code, PBEsol+U single point, 4 runs (spin-polarised): from 30 s (26 atoms, 32 k-points) to 3.2 min (26 atoms, 108 k-points) on 16 vCPUs, summing to 5.3 min.", "Our DFT code, PBEsol+U search for the lowest filling of the orbitals (26 atoms, 12 k-points, spin-polarised, light settings): 2.9 min on 4 vCPUs (Intel Xeon).", "Our DFT code, PBEsol+U relaxation (26 atoms, 32 k-points, spin-polarised, 8 steps): 8.5 min on 16 vCPUs (Intel Xeon).", "Our DFT code, PBEsol+U single point with band energies, 3 runs (13 atoms, 6×6×6 k-mesh, spin-polarised): from 59 s (bands at 15 k-points) to 85 s (bands at 228 k-points) on 16 vCPUs (Intel Xeon), summing to 3.6 min.", "Our DFT code, PBEsol+U DFPT permittivity and Born charges with their ground state (13 atoms, 5×5×5 k-mesh, 6×6×6 k-mesh for the field's response in a reduced basis, spin-polarised): 4.9 min on 16 vCPUs (Intel Xeon).", "phono3py and FourPhonon, phonon Boltzmann transport with three-phonon scattering and randomly sampled four-phonon processes, after a fit of force constants to given forces (13 atoms, 729 three-phonon q-points): 17 min on 16 vCPUs (AMD EPYC).", "Together these used 179 vCPU-hours."]}}